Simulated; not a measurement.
{"formula": "La2AgAlTe5", "space_group": "Cmc2_1", "property": "electric field gradients and quadrupole couplings", "method": {"name": "r²SCAN+rVV10", "program": "dft", "known_error": "In our tests on 74 crystals, 83 quadrupole couplings of various elements lay typically 10% from the measured ones, and within 25% four times in five, though small ones can be far off."}, "notes": ["The gradients are for atoms at rest. Vzz is the tensor's principal value of largest size. A coupling is the size of eQVzz/h, for the isotope's tabulated quadrupole moment Q (Stone, IAEA, INDC(NDS)-0833, 2021). A site's number counts its element's sites in the structure's order.", "Spin–orbit coupling is left out, which can move the gradients at and beside Te. In our tests it moved some heavy elements' by next to nothing, and Bi's in Bi₂Se₃ by over half.", "The remaining notes are on the crystal's structure and ground state.", "r²SCAN+rVV10 puts Cu's and Ag's filled d levels too high, so such a compound's gap is typically 0.6 to 1.1 eV too narrow, and can close."], "caution": "Some of these results are doubtful; see the notes after them.", "values": {"sites": {"Ag": {"Vzz_1e21_V_per_m2": 2.75, "asymmetry": 0.37}, "La1": {"Vzz_1e21_V_per_m2": 3.25, "asymmetry": 0.07, "isotope": "139La", "quadrupole_coupling_size_MHz": 16.2, "highest_NQR_line_MHz": 3.47}, "La2": {"Vzz_1e21_V_per_m2": 7.2, "asymmetry": 0.67, "isotope": "139La", "quadrupole_coupling_size_MHz": 35.9, "highest_NQR_line_MHz": 7.32}, "Al": {"Vzz_1e21_V_per_m2": -0.75, "asymmetry": 0.85, "Vzz_axis": "at 15° to its shortest bond (to Te)", "isotope": "27Al", "quadrupole_coupling_size_MHz": 2.64, "highest_NQR_line_MHz": 0.717}, "Te1": {"Vzz_1e21_V_per_m2": -26.0, "asymmetry": 0.81}, "Te2": {"Vzz_1e21_V_per_m2": -7.44, "asymmetry": 0.4}, "Te3": {"Vzz_1e21_V_per_m2": 18.0, "asymmetry": 0.16}, "Te4": {"Vzz_1e21_V_per_m2": -2.61, "asymmetry": 0.15}, "Te5": {"Vzz_1e21_V_per_m2": 11.6, "asymmetry": 0.05}}}, "structure": {"cell": {"a": 4.345, "b": 19.621, "c": 12.814}, "sites": [["Ag", "4a", 0, 0.2221, 0], ["La", "4a", 0, 0.1191, 0.3404], ["La", "4a", 0, 0.1281, 0.7236], ["Al", "4a", 0, 0.4265, 0.5692], ["Te", "4a", 0, 0.0421, 0.9596], ["Te", "4a", 0, 0.2894, 0.3537], ["Te", "4a", 0, 0.3118, 0.6702], ["Te", "4a", 0, 0.3634, 0.0286], ["Te", "4a", 0, 0.4971, 0.7432]], "relaxed_in": "r²SCAN+rVV10", "starting_structure": "a calculated one from the Alexandria database"}, "ground_state": {"method": "r²SCAN+rVV10", "program": "dft", "energy_above_hull_meV_per_atom": 40, "magnetic_order": "none"}, "notes_on_the_results": {"notes": ["By Löwdin's projections, Al's p orbital along the axis of Vzz holds 0.63 electrons, and the two across it 0.63 each on average. These counts move charge from anions to cations, so they compare only between sites with like neighbours, and to about 0.03 electron. In our tests an imbalance of under 0.2 electron followed the gradient poorly.", "Where the asymmetry is near 1, Vzz's sign and axis say little."]}, "run_times": {"this_property": ["r²SCAN+rVV10 single point with electric field gradients (18 atoms, 80 k-points): 23 s on 16 vCPUs (AMD EPYC).", "r²SCAN+rVV10 single point (18 atoms, 80 k-points): 39 s on 16 vCPUs (AMD EPYC).", "Together these used 17 vCPU-minutes."]}}